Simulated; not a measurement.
{"material": "amorphous SiO₂/largely crystalline HfO₂ with an oxide layer of 75% Sr and 25% Sc", "family": "dipole layers between amorphous silica and largely crystalline hafnia", "design": {"dopant": "Sc", "codopant": "Sr", "share": 75}, "added_cations_1e14_per_cm2": {"Sc": 1.81, "Sr": 5.44}, "method": "Learned potentials made this structure. NEP89 quenched the two films, and PET-MAD relaxed them, and then, with every mass set to 25 u, melted the middle of the stack at 5000 K, held it at 3200 K for 4.5 ps, cooled it to 1400 K in 9 ps and then to 100 K, and relaxed it. r²SCAN at 500 eV (PAW, Γ point, dipole correction) then relaxed it for up to 12 steps, towards 0.12 eV/Å. Atoms tagged 0 stayed where the potentials put them, and those tagged 2 moved as one body. The undoped stacks' and crystalline oxides' values were calculated beforehand in the DFT code, with the same PAW files. A threshold shift is the vacuum step of a blank, which is the same stack with a layer of HfO₂, less this stack's.", "check_against_measurements": "This method missed its check: for six elements, differences between mean shifts were 0.32 V off, where 0.25 was allowed and predicting no change gives 0.44. That supports a large change's direction, and not its size. The other quantities are unchecked. Measured with Sc alone, in other stacks: −0.05 V for a whole film of its oxide, with fixed charge taken out (Adachi et al., ECS Transactions 11(4), 157, 2007). Measured with Sr alone, in other stacks: the most negative of five caps of unknown dose (Kirsch et al., Applied Physics Letters, 2008), whose shifts were 0.25 to 0.6 V in size (Sivasubramani et al., VLSI Symposium 2007).", "limits": "There is no silicon channel, gate metal or fixed charge, and the layer was put at the interface by hand. The potentials have no explicit long-range electrostatics. PET-MAD's energies favour large dipoles more than r²SCAN's do, so it probably exaggerates differences between layers. The slab's free faces can set its gap. The melt's height is fixed by an assumed volume for each oxide, which the added thickness mostly repeats.", "note": "This is one small glass. Its step scatters from glass to glass by 0.6 to 1.2 V, depending on the layer, so only the mean of many is a prediction. A state's shares are as the DFT code divides it among the atoms, and another division would give other shares.", "zero_of_the_shifts": "The blank only adds HfO₂ to HfO₂, which should shift nothing, yet its vacuum step lies 0.26 ± 0.05 V from that of the stack with no layer, for an unknown cause. So the zero of these shifts is unsure by about that much, and those from the blank were mostly more negative than the measured ones.", "threshold_shift_of_all_cells_V": {"mean": -0.955, "standard_error": 0.077, "cells": 127, "mean_from_the_stack_with_no_layer": -0.691}, "r2SCAN": {"vacuum_step_hafnia_less_silica_eV": -1.962, "slab_gap_eV": 3.705, "highest_filled_state_shares": {"O": 0.94, "Si": 0.04, "Hf": 0.0, "Sr": 0.01, "Sc": 0.0}, "lowest_empty_state_shares": {"O": 0.39, "Si": 0.0, "Hf": 0.61, "Sr": 0.0, "Sc": 0.0}, "threshold_shift_V": 0.302, "largest_force_left_eV_per_angstrom": 0.116, "dopants": {"Sc": {"effective_coordination_number": 4.58, "oxygen_bond_angstrom": 2.046, "share_of_its_oxygens_on_Si": 0.75, "share_of_its_oxygens_on_Hf": 0.25}, "Sr": {"effective_coordination_number": 4.63, "oxygen_bond_angstrom": 2.487, "share_of_its_oxygens_on_Si": 0.57, "share_of_its_oxygens_on_Hf": 0.48}}, "Si_O_Si_bridges": 42, "oxygens_on_one_Si": 12, "O_O_bonds": 0}, "structure_from_the_learned_potentials": {"cell_angstrom": [10.5, 10.5, 29.0], "elements": "O O O O O O Si O O O O Si O Si O O O O O O Si Si O O O Si O O Si Si O O Si O O O Si Si O O O Si O Si O Si O O O O O Si Si Si O O Si Si O Si O Si O Si O O O Si O O O Si O Hf Hf O O Hf O Hf Hf O O Hf O O Hf O O O O O Hf Hf Hf O O O O O O Hf O Hf O O O Hf O Hf O Hf Hf Hf O O Hf O O O O O O Hf O O O O O O O O Hf O O O Hf Hf O O Hf Hf O O Sr O O O O Sr Sr Sc O O Sc O Sr Sr O Sr O", "tags": "01110010100100101010101110010100001011001011010001100111001001001101110112221122112222222111111122212222122211122111112121111222112112212122211111111111111111111", "positions_angstrom": [[5.513, 0.102, 5.533], [7.801, 1.024, 11.996], [9.142, 7.019, 14.161], [6.464, 6.908, 10.086], [1.048, 9.253, 6.296], [4.401, 6.578, 8.421], [4.341, 3.341, 9.688], [0.268, 1.223, 5.492], [4.256, 1.868, 10.415], [9.171, 1.807, 7.478], [7.974, 6.078, 5.363], [1.302, 1.948, 12.626], [6.774, 4.021, 6.342], [9.333, 6.546, 8.105], [7.11, 9.149, 12.549], [2.059, 8.61, 8.61], [0.072, 0.9, 12.23], [5.366, 3.629, 8.423], [1.438, 7.824, 10.906], [2.837, 3.448, 8.983], [5.27, 7.565, 9.351], [8.251, 4.642, 6.142], [4.703, 4.277, 10.978], [9.439, 4.398, 13.805], [7.472, 2.272, 14.631], [6.03, 10.327, 8.547], [4.247, 4.987, 6.379], [6.504, 10.497, 10.068], [10.263, 1.562, 8.63], [2.612, 8.686, 10.121], [8.074, 7.434, 7.55], [4.642, 2.486, 6.124], [9.298, 1.867, 5.858], [9.106, 3.44, 5.42], [9.168, 3.001, 11.458], [2.879, 0.58, 6.032], [6.612, 10.383, 11.689], [10.131, 5.844, 13.673], [4.71, 0.629, 8.006], [7.489, 8.835, 5.437], [2.76, 1.179, 12.719], [4.408, 0.924, 6.416], [10.386, 6.201, 12.098], [3.74, 0.752, 11.463], [7.22, 0.104, 7.493], [5.892, 2.565, 14.893], [5.75, 8.758, 8.31], [9.016, 5.047, 7.531], [2.831, 7.26, 6.476], [9.542, 0.791, 9.862], [2.75, 10.205, 10.682], [1.318, 0.357, 6.412], [1.547, 7.996, 7.202], [1.508, 3.671, 9.918], [5.384, 3.081, 13.372], [1.328, 5.276, 10.048], [7.268, 7.373, 6.117], [4.265, 6.544, 6.799], [5.087, 0.209, 12.194], [5.257, 3.793, 6.811], [1.049, 0.831, 7.949], [5.215, 4.54, 12.54], [5.643, 7.14, 6.157], [7.098, 10.354, 5.881], [1.572, 3.035, 11.428], [4.095, 8.123, 10.369], [0.276, 7.023, 7.485], [9.274, 1.421, 11.336], [4.312, 5.519, 13.382], [0.28, 3.005, 9.141], [8.124, 0.929, 5.22], [0.51, 6.51, 10.646], [2.158, 3.56, 16.281], [0.42, 1.984, 23.35], [0.42, 7.239, 23.348], [5.672, 3.137, 23.772], [2.477, 7.273, 19.152], [5.631, 3.476, 18.156], [9.174, 8.389, 23.773], [9.171, 9.824, 22.244], [0.356, 1.136, 19.681], [9.129, 10.167, 20.047], [2.165, 8.387, 23.774], [7.42, 7.24, 23.353], [7.419, 0.735, 21.763], [3.919, 0.735, 21.761], [2.17, 4.573, 22.251], [5.67, 8.388, 23.78], [9.17, 5.946, 23.722], [3.874, 2.225, 17.954], [5.61, 2.12, 19.761], [7.821, 7.753, 18.609], [5.825, 8.901, 18.231], [1.958, 9.041, 18.198], [7.4, 1.09, 19.652], [2.041, 9.127, 16.244], [7.423, 3.461, 21.957], [3.92, 5.986, 21.766], [0.423, 5.978, 21.769], [0.118, 7.868, 18.566], [0.422, 3.452, 21.959], [3.919, 7.237, 23.353], [5.667, 0.697, 23.718], [2.169, 9.822, 22.243], [2.183, 2.102, 19.825], [0.42, 8.702, 21.95], [2.173, 5.944, 23.723], [5.672, 4.577, 22.247], [3.934, 4.877, 18.048], [3.923, 0.888, 19.611], [5.962, 8.149, 16.448], [5.67, 9.825, 22.249], [9.174, 4.575, 22.25], [7.242, 6.18, 19.667], [9.131, 2.251, 19.956], [9.169, 5.221, 19.933], [2.165, 3.534, 18.307], [5.709, 10.108, 20.124], [2.168, 3.134, 23.779], [7.307, 10.313, 18.017], [3.92, 3.46, 21.962], [2.14, 10.078, 20.076], [2.203, 4.847, 20.137], [3.939, 6.011, 19.687], [5.186, 1.178, 15.284], [9.169, 0.694, 23.717], [3.921, 8.708, 21.964], [0.419, 0.728, 21.765], [5.652, 4.786, 20.109], [0.329, 2.536, 18.093], [7.419, 5.987, 21.769], [9.217, 4.242, 16.443], [9.15, 9.228, 18.076], [9.17, 3.136, 23.776], [5.668, 5.946, 23.721], [3.951, 9.872, 18.159], [7.42, 1.991, 23.346], [0.617, 6.231, 19.597], [7.419, 8.709, 21.962], [2.169, 0.692, 23.715], [3.919, 1.987, 23.347], [9.127, 3.719, 18.319], [0.407, 10.403, 18.076], [9.044, 9.157, 16.136], [3.432, 5.508, 15.494], [6.817, 4.943, 12.528], [5.451, 7.314, 19.463], [7.457, 2.507, 18.081], [0.961, 5.746, 14.609], [0.303, 8.756, 14.695], [6.976, 10.034, 15.05], [7.931, 3.331, 12.974], [1.018, 2.384, 14.137], [5.599, 3.73, 16.032], [0.354, 3.851, 15.408], [9.634, 6.715, 9.725], [7.846, 7.016, 11.792], [7.604, 6.19, 15.965], [7.183, 5.025, 18.085], [2.914, 1.169, 15.731], [0.64, 5.029, 18.115]]}, "structure_after_r2SCAN": {"cell_angstrom": [10.5, 10.5, 29.0], "elements": "O O O O O O Si O O O O Si O Si O O O O O O Si Si O O O Si O O Si Si O O Si O O O Si Si O O O Si O Si O Si O O O O O Si Si Si O O Si Si O Si O Si O Si O O O Si O O O Si O Hf Hf O O Hf O Hf Hf O O Hf O O Hf O O O O O Hf Hf Hf O O O O O O Hf O Hf O O O Hf O Hf O Hf Hf Hf O O Hf O O O O O O Hf O O O O O O O O Hf O O O Hf Hf O O Hf Hf O O Sr O O O O Sr Sr Sc O O Sc O Sr Sr O Sr O", "tags": "01110010100100101010101110010100001011001011010001100111001001001101110112221122112222222111111122212222122211122111112121111222112112212122211111111111111111111", "positions_angstrom": [[5.513, 0.102, 5.533], [7.768, 1.133, 11.98], [9.024, 7.156, 14.035], [6.448, 6.874, 10.056], [1.048, 9.253, 6.296], [4.401, 6.578, 8.421], [4.335, 3.405, 9.681], [0.268, 1.223, 5.492], [4.279, 1.959, 10.462], [9.171, 1.807, 7.478], [7.974, 6.078, 5.363], [1.26, 2.045, 12.607], [6.774, 4.021, 6.342], [9.333, 6.546, 8.105], [7.133, 9.248, 12.502], [2.059, 8.61, 8.61], [0.02, 0.997, 12.227], [5.366, 3.629, 8.423], [1.454, 7.877, 10.898], [2.837, 3.448, 8.983], [5.262, 7.568, 9.346], [8.251, 4.642, 6.142], [4.652, 4.443, 10.894], [9.423, 4.507, 13.654], [7.306, 2.586, 14.494], [6.03, 10.327, 8.547], [4.247, 4.987, 6.379], [6.497, 10.562, 10.053], [10.263, 1.562, 8.63], [2.628, 8.732, 10.112], [8.074, 7.434, 7.55], [4.642, 2.486, 6.124], [9.298, 1.867, 5.858], [9.106, 3.44, 5.42], [9.132, 3.08, 11.312], [2.879, 0.58, 6.032], [6.598, 10.472, 11.659], [10.053, 5.992, 13.618], [4.71, 0.629, 8.006], [7.489, 8.835, 5.437], [2.709, 1.251, 12.703], [4.408, 0.924, 6.416], [10.37, 6.314, 12.051], [3.727, 0.829, 11.472], [7.22, 0.104, 7.493], [5.734, 2.922, 14.778], [5.75, 8.758, 8.31], [9.016, 5.047, 7.531], [2.831, 7.26, 6.476], [9.535, 0.789, 9.858], [2.775, 10.258, 10.669], [1.318, 0.357, 6.412], [1.547, 7.996, 7.202], [1.497, 3.712, 9.887], [5.134, 3.354, 13.282], [1.323, 5.322, 10.008], [7.268, 7.373, 6.117], [4.265, 6.544, 6.799], [5.084, 0.291, 12.212], [5.257, 3.793, 6.811], [1.049, 0.831, 7.949], [5.158, 4.796, 12.431], [5.643, 7.14, 6.157], [7.098, 10.354, 5.881], [1.548, 3.118, 11.413], [4.108, 8.166, 10.359], [0.276, 7.023, 7.485], [9.242, 1.501, 11.292], [4.358, 5.915, 13.208], [0.284, 3.011, 9.119], [8.124, 0.929, 5.22], [0.525, 6.567, 10.614], [2.062, 3.933, 16.066], [0.207, 2.594, 23.069], [0.208, 7.849, 23.067], [5.46, 3.748, 23.491], [2.246, 7.805, 18.905], [5.432, 4.019, 17.968], [8.962, 8.999, 23.492], [8.959, 10.434, 21.963], [0.144, 1.681, 19.377], [8.938, 10.752, 19.76], [1.953, 8.997, 23.493], [7.207, 7.851, 23.072], [7.207, 1.345, 21.483], [3.707, 1.345, 21.48], [1.958, 5.183, 21.97], [5.458, 8.998, 23.5], [8.958, 6.557, 23.441], [3.714, 2.765, 17.76], [5.424, 2.677, 19.553], [7.595, 8.401, 18.47], [5.634, 9.443, 17.948], [1.738, 9.538, 17.946], [7.206, 1.638, 19.366], [1.83, 9.476, 16.005], [7.211, 4.071, 21.676], [3.708, 6.596, 21.485], [0.211, 6.588, 21.488], [-0.11, 8.404, 18.319], [0.209, 4.062, 21.678], [3.707, 7.847, 23.072], [5.455, 1.307, 23.437], [1.957, 10.432, 21.962], [1.95, 2.652, 19.545], [0.208, 9.312, 21.669], [1.961, 6.555, 23.442], [5.459, 5.188, 21.966], [3.724, 5.42, 17.769], [3.729, 1.42, 19.343], [5.765, 8.613, 16.22], [5.457, 10.436, 21.968], [8.962, 5.186, 21.969], [7.031, 6.764, 19.375], [8.956, 2.824, 19.666], [8.956, 5.794, 19.67], [1.981, 4.061, 18.055], [5.501, 10.673, 19.837], [1.956, 3.744, 23.498], [7.116, 10.872, 17.714], [3.708, 4.07, 21.681], [1.934, 10.638, 19.808], [1.999, 5.401, 19.868], [3.725, 6.566, 19.406], [5.052, 1.563, 15.267], [8.957, 1.304, 23.436], [3.709, 9.319, 21.683], [0.207, 1.338, 21.484], [5.439, 5.352, 19.83], [0.111, 3.069, 17.712], [7.207, 6.597, 21.488], [8.984, 4.704, 16.18], [8.95, 9.77, 17.786], [8.958, 3.746, 23.496], [5.456, 6.556, 23.44], [3.724, 10.417, 17.876], [7.208, 2.601, 23.065], [0.399, 6.761, 19.314], [7.207, 9.319, 21.681], [1.956, 1.302, 23.434], [3.707, 2.597, 23.066], [8.908, 4.289, 18.064], [0.224, 10.938, 17.78], [8.904, 9.674, 15.857], [3.226, 5.892, 15.217], [6.79, 5.108, 12.488], [5.218, 7.863, 19.163], [7.244, 3.064, 17.851], [0.854, 5.922, 14.558], [0.096, 9.08, 14.432], [6.82, 10.416, 14.847], [7.909, 3.498, 12.823], [0.946, 2.51, 14.1], [5.493, 4.187, 15.822], [0.186, 3.999, 15.372], [9.637, 6.763, 9.709], [7.886, 7.163, 11.682], [7.168, 6.273, 15.448], [6.991, 5.596, 17.806], [2.78, 1.452, 15.618], [0.436, 5.54, 17.846]]}, "run_times": ["melt and quench of 2 cells with the learned potential PET-MAD, 64 runs (161 atoms): 1,983 to 5,101 s each on 4 vCPUs (AMD EPYC, Intel Xeon).", "r²SCAN relaxation, 127 runs (161 atoms): 94 to 748 s each on 16 vCPUs (AMD EPYC, Intel Xeon).", "HSE06 single point, 4 runs (161 atoms): 388 to 964 s each on 16 vCPUs (AMD EPYC, Intel Xeon)."]}